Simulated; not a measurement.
{"formula": "Ca2Ir3Sn", "space_group": "R-3m", "property": "relaxed structure and formation energy", "method": {"name": "r²SCAN", "program": "dft", "known_error": "On alloys and other crystals with few anions or none in our tests, it missed measured formation enthalpies by 0.05 eV per atom and volumes by 1.5% on average. Its competing phases and elements may have used any of our builds. Put on one zero, their energies agreed within 0.13 meV per atom in nine of ten, but about one magnetic run in fifty ended in another state."}, "notes": ["A learned potential took the relaxation's first steps, and DFT finished it. No distortion of lower symmetry was looked for, except any that an order of spins or orbitals brings, so the crystal may be unstable against one.", "The values with spin–orbit coupling rest on a further run, with no atom moved. All the others leave it out.", "The hull is built from a list of measured and predicted phases of these elements, in the same method. Most of those were relaxed by a learned potential and then loosely by DFT, which in a few left the potential's cell as it was.", "In our tests the cohesive energies of 22 transition metals missed by 0.4 eV per atom on average, and a compound carries its elements' errors in proportion.", "The states at the Fermi level are averaged over about 0.1 eV.", "The formation energy is relative to fcc Ca, fcc Ir and grey Sn.", "Our list of phases has no other structure of this formula, so none was compared.", "r²SCAN puts grey tin, the reference for Sn, about 0.1 eV per atom too far below white tin, the metal (against the real difference in Mehl et al., arXiv:2010.07168). So a metal's formation energy can be about 0.1 eV too high for each Sn atom, as our fit to measured intermetallics also finds, with a wide scatter. That changes its energy above the hull only where elemental Sn is a competing phase."], "caution": "Some of these results are doubtful; see the notes after them.", "values": {"formation_energy_eV_per_atom": -0.518, "energy_above_hull_meV_per_atom": 75, "cohesive_energy_eV_per_atom": 5.32, "band_gap_eV": 0.0, "states_at_fermi_level_per_eV_per_atom": 0.7, "unenhanced_sommerfeld_coefficient_mJ_per_K2_per_mol_of_atoms": 1.64, "density_g_per_cm3": 11.21, "volume_Å3_per_atom": 19.14, "magnetic_order": "none", "formation_energy_with_spin_orbit_eV_per_atom": -0.513, "band_gap_with_spin_orbit_eV": 0.0, "states_at_fermi_level_with_spin_orbit_per_eV_per_atom": 0.93, "dimensions_of_bonding": 3, "is_polar": false, "nearest_neighbours_Å": {"Ir–Sn": 2.68, "Ca–Ir": 3.15}, "neighbours": {"Ca": "9 Ir (3 at 3.15 and 6 at 3.20 Å), 4 Ca (1 at 3.16 and 3 at 3.40 Å) and 3 Sn at 3.26 Å", "Ir": "2 Sn at 2.68 Å, 4 Ir at 2.78 Å and 6 Ca (2 at 3.15 and 4 at 3.20 Å)", "Sn": "6 Ir at 2.68 Å and 6 Ca at 3.26 Å [icosahedron]"}, "lowest_mixture_of_other_formulas": [{"formula": "CaIr2", "space_group": "P6_3/mmc", "share_of_atoms": 0.5, "formation_energy_eV_per_atom": -0.545, "structure_is_by_analogy": true}, {"formula": "Ca2Ir2Sn", "space_group": "C2/c", "share_of_atoms": 0.278, "formation_energy_eV_per_atom": -0.651, "structure_is_by_analogy": true}, {"formula": "CaIrSn2", "space_group": "Cmcm", "share_of_atoms": 0.222, "formation_energy_eV_per_atom": -0.629, "structure_is_from": "the Materials Project"}], "energy_above_that_mixture_meV_per_atom": 75}, "structure": {"cell": {"a": 5.559, "c": 12.875}, "sites": [["Ca", "6c", 0, 0, 0.3774], ["Ir", "9d", 0.5, 0, 0.5], ["Sn", "3a", 0, 0, 0]], "relaxed_in": "r²SCAN", "before_relaxation": {"source": "a calculated one from the Alexandria database", "space_group": "R-3m", "cell": {"a": 5.595, "c": 13.009}, "sites": [["Ca", "6c", 0, 0, 0.3773], ["Ir", "9d", 0.5, 0, 0.5], ["Sn", "3a", 0, 0, 0]]}}, "notes_on_the_results": {"notes": ["No lower state came from starting with parallel or opposed spins.", "Spin–orbit coupling's change in the states at the Fermi level is so large that it may come from a sharp peak in the density of states, and is then unreliable."]}, "run_times": {"relaxation_and_ground_state": ["The learned potential PET-MAD, first guess at the structure, which DFT may not use (6 atoms): 13 s on 4 vCPUs (AMD EPYC).", "r²SCAN single point, 10 runs: from 4 s (6 atoms, 400 k-points, light settings) to 24 s (6 atoms, 9×9×9 k-mesh) on 4 vCPUs, summing to 2.1 min.", "r²SCAN single point, 3 runs (12 atoms, spin-polarised, light settings): from 13 s (200 k-points) to 26 s (216 k-points) on 16 vCPUs (Intel Xeon), summing to 60 s.", "r²SCAN relaxation (6 atoms, 7×7×7 k-mesh, 5 steps): 6 s on 4 vCPUs (AMD EPYC).", "r²SCAN single point with band energies (6 atoms, 432 k-points, bands at 189 k-points): 41 s on 4 vCPUs (Intel Xeon).", "r²SCAN single point with density of states (6 atoms, 243 k-points, 1,944-point k-mesh for the density of states): 19 s on 4 vCPUs (Intel Xeon).", "r²SCAN+SOC single point with density of states (6 atoms, 243 k-points, 1,944-point k-mesh for the density of states): 17 s on 16 vCPUs (Intel Xeon).", "Together these used 34 vCPU-minutes."]}}